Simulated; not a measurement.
{"formula": "Ag2CdO4", "space_group": "I4_1/a", "property": "point defect", "of": {"defect": "C on O's site"}, "method": {"name": "r²SCAN supercell at one k-point, searched from several starting structures in PBEsol, corrected for its size, and set against HSE06's band edges", "program": "VASP 6.6.1, with our DFT code for the band edges and the permittivity, and pydefect 0.10.1 for the correction", "known_error": "Twenty-four acceptors' levels were 0.26 eV from measured ones on average, and mostly too deep; formation energies were 0.5 eV off for Schottky and Frenkel pairs, nearly all in halides, and a like calculation of neutral oxygen vacancies was 0.8 eV off."}, "notes": ["Charges from +2 to −2 were calculated, in a supercell of 70 atoms whose images lie 10.0 Å apart. There, at one mean-value k-point, away from Γ, VASP relaxed 16 defect structures with PBEsol, and then, with r²SCAN, the best at each charge that the defect held. A relaxation stops, often at its first step in the second functional, once it is predicted to gain under 4 meV more in the first or 8 meV in the second, and that gain is counted. One that runs out of steps may have up to 50 meV left. The size correction (after Kumagai and Oba) uses a static permittivity of 11.9 to 16.8 by axis.", "The remaining notes are on the crystal's structure and ground state.", "The gap of an oxide of Zn, Cd, In or tetravalent Sn in r²SCAN is often half the real one."], "caution": "Some of these results are doubtful; see the notes after them.", "structure": {"origin_choice": 2, "cell": {"a": 5.874, "c": 10.033}, "sites": [["Ag", "8c", 0, 0, 0], ["Cd", "4b", 0, 0.25, 0.625], ["O", "16f", 0.1541, 0.0503, 0.8245]], "relaxed_in": "r²SCAN", "starting_structure": "a guess, made by putting other elements into another crystal's structure, and relaxing or resizing it with learned potentials"}, "values": {"host_band_gap_eV": 2.15, "stable_charges": [1, 0, -1], "transition_levels": [{"charges": "+1/0", "above_valence_band_eV": 1.73, "below_conduction_band_eV": 0.43}, {"charges": "0/-1", "above_valence_band_eV": 1.92, "below_conduction_band_eV": 0.23}], "formation_energy_with_fermi_level_at_valence_band_top_eV": {"+2": 7.16, "+1": 6.35, "0": 8.08, "-1": 10.0, "-2": 12.71}, "formation_energy_with_fermi_level_in_mid_gap_eV": 7.43, "growth_for_these_energies": {"chemical_potentials_from_elements_at_0_K_eV": {"C": -4.75, "O": -0.14}, "in_equilibrium_with": ["solid AgO from the Materials Project", "solid CdO from the Materials Project", "solid CdCO₃ from the Materials Project"]}, "unpaired_electrons": {"+1": 1, "0": 2, "-1": 1}, "capture_of_a_carrier": {"charge_before": 0, "captures": "hole", "zero_phonon_line_eV": 1.73, "relaxation_energy_eV": 0.57, "mean_phonon_energy_meV": 45, "huang_rhys_factor": null, "classical_barrier_to_nonradiative_capture_eV": 0.59, "emission_peak_if_radiative_eV": 1.16, "emission_width_at_300_K_eV": 0.45}}, "ground_state": {"method": "r²SCAN", "program": "our DFT code", "energy_above_hull_meV_per_atom": 0, "magnetic_order": "none"}, "notes_on_the_results": {"notes": ["Aligned by the mean electrostatic potential, HSE06's valence-band top lies 0.87 eV below r²SCAN's, and its conduction-band bottom 0.21 eV above r²SCAN's, whose gap is 1.08 eV with the supercell's settings. Unless it is said below, a deep level stays put while those edges move, so its depth changes by that edge's shift.", "At a charge of −1, with one unpaired electron and 60% of the atoms' spin on one Ag and one O, it has 1 O at 1.23 Å, 2 Ag at 2.07 Å and 1 Cd at 2.35 Å, where O had 2 Ag at 2.00 Å and 1 Cd at 2.40 Å, and lies 0.3 Å off the site, and one O atom has moved 1.8 Å towards the defect's site. At a charge of 0, with two unpaired electrons and 52% of the atoms' spin on two Ag and two O, it has 1 O at 1.22 Å, 2 Ag at 2.03 to 2.08 Å and 1 Cd at 2.48 Å, where O had 2 Ag at 2.00 Å and 1 Cd at 2.40 Å, and one O atom has moved 1.6 Å towards the defect's site. At a charge of +1, with one unpaired electron and 56% of the atoms' spin on one O and one Ag, it has 1 O at 1.18 Å and 2 Ag at 1.98 Å, where O had 2 Ag at 2.00 Å and 1 Cd at 2.40 Å (of which 1 Cd is now 2.99 Å away), and lies 0.5 Å off the site, and one O atom has moved 2.4 Å towards the defect's site.", "By these energies the crystal can't form from O₂ at 1000 K and 1 bar (−1.10 eV for O), so the growth that needs the least of that gas is taken, whether or not it is the best.", "At a charge of 0 the defect can capture a hole from the valence-band top, which frees 1.73 eV. The atoms then move, by 6.2 amu^½ Å in mass-weighted distance, and give 0.57 eV to phonons, so the emission peaks at 1.16 eV. Of that relaxation, 0.06 eV is the correction for the cell's size, mostly for the ions' polarisation beyond it. The motion and its forces are only those within the cell. By the forces that set off that motion, the phonons' mean energy is 45 meV, and so the Huang–Rhys factor is 13. That makes the band 0.38 eV wide at half its height in the cold, and 0.45 eV at 300 K. The two states' parabolas cross 0.59 eV up, which is the classical barrier to capture without light. Any error in HSE06's gap passes into these energies. Stiff modes rule the phonons' mean energy, and far softer ones the atoms' motion, so that Huang–Rhys factor can't be trusted. In our tests in GaN, this method's emission peaks were 0.15 to 0.9 eV too low.", "At a charge of +2 and −2, where it isn't stable, the last carriers may be the band's own, which only so small a cell holds near the defect. The charge 0 is stable by only 0.10 eV, which is within this method's error, so it may not be stable at all. Each charge's spin was chosen at a k-point that splits degenerate levels, and in PBEsol unless another came close there, so a higher one may be the true one. Only the nearest neighbours are listed, so longer bonds may be left out."]}, "run_times": {"this_property": ["Our DFT code, r²SCAN single point (14 atoms, 4×4×4 k-mesh): 5 s on 4 vCPUs (AMD EPYC).", "Our DFT code, HSE06 single point with band energies (14 atoms, 5×5×5 k-mesh, bands at 2 k-points): 81 s on 16 vCPUs (AMD EPYC).", "Our DFT code, r²SCAN single point with band energies (14 atoms, 5×5×5 k-mesh, bands at 4 k-points): 9 s on 4 vCPUs (AMD EPYC).", "Our DFT code, r²SCAN DFPT Γ-point phonons, permittivity and Born charges with their ground state (14 atoms, 128 k-points, further k-points of its own for the field's response): 59 s on 16 vCPUs (AMD EPYC).", "pydefect, finite-size charge corrections, 18 runs: 2 to 3 s each on 4 vCPUs, summing to 43 s.", "Its runs, timed or not, include those on the perfect crystal, and any on an element, but not those behind its hull of competing phases."]}}